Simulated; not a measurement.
{"formula": "C16H17NO", "space_group": "Pc", "property": "electric field gradients and quadrupole couplings", "method": {"name": "r²SCAN+rVV10", "program": "dft", "known_error": "In our tests on 74 crystals, 83 quadrupole couplings of various elements lay typically 10% from the measured ones, and within 25% four times in five, though small ones can be far off."}, "notes": ["The gradients are for atoms at rest. Vzz is the tensor's principal value of largest size. A coupling is the size of eQVzz/h, for the isotope's tabulated quadrupole moment Q (Stone, IAEA, INDC(NDS)-0833, 2021). A site's number counts its element's sites in the structure's order.", "Our tests had no ²H, and no ¹⁴N in a molecule. Where water or a CH₃, NH₃ or NH₄ group turns, a measured coupling is an average, and can be far smaller.", "The remaining notes are on the crystal's structure and ground state.", "In a crystal of molecules, the gap in r²SCAN+rVV10 was typically 35 to 45% narrower than by G₀W₀ in our tests."], "structure": {"cell": {"a": 5.497, "b": 4.894, "c": 22.8, "beta": 98.2}, "sites": [["C", "2a", 0, 0.0261, 0], ["C", "2a", 0.0063, 0.0732, 0.6907], ["C", "2a", 0.1076, 0.2065, 0.5927], ["C", "2a", 0.1302, 0.4892, 0.8311], ["C", "2a", 0.1465, 0.3816, 0.7756], ["C", "2a", 0.1817, 0.1179, 0.4767], ["C", "2a", 0.2955, 0.3499, 0.5703], ["C", "2a", 0.3285, 0.3078, 0.5109], ["C", "2a", 0.4605, 0.4577, 0.1084], ["C", "2a", 0.5181, 0.4685, 0.4845], ["C", "2a", 0.6016, 0.1088, 0.255], ["C", "2a", 0.7744, 0.2096, 0.8365], ["C", "2a", 0.7886, 0.0967, 0.7808], ["C", "2a", 0.9422, 0.404, 0.8616], ["C", "2a", 0.9602, 0.0193, 0.5578], ["C", "2a", 0.9777, 0.1875, 0.7501], ["H", "2a", 0.064, 0.4618, 0.6637], ["H", "2a", 0.2092, 0.0823, 0.4311], ["H", "2a", 0.2624, 0.3596, 0.3502], ["H", "2a", 0.2937, 0.447, 0.752], ["H", "2a", 0.4051, 0.2446, 0.1], ["H", "2a", 0.4602, 0.5031, 0.6555], ["H", "2a", 0.4776, 0.3126, 0.9854], ["H", "2a", 0.4475, 0.1125, 0.2803], ["H", "2a", 0.5234, 0.4081, 0.4387], ["H", "2a", 0.5307, 0.0628, 0.2089], ["H", "2a", 0.6497, 0.4768, 0.0998], ["H", "2a", 0.702, 0.4386, 0.509], ["H", "2a", 0.6259, 0.1452, 0.8601], ["H", "2a", 0.6829, 0.3127, 0.2555], ["H", "2a", 0.8146, 0.0852, 0.0759], ["H", "2a", 0.8861, 0.1706, 0.9726], ["H", "2a", 0.9266, 0.4909, 0.9047], ["O", "2a", 0.9839, 0.1727, 0.1795], ["N", "2a", 0.0645, 0.2618, 0.6513]], "relaxed_in": "r²SCAN+rVV10", "starting_structure": "a measured one from the Crystallography Open Database"}, "values": {"sites": {"C1": {"Vzz_1e21_V_per_m2": 2.82, "asymmetry": 0.16}, "C2": {"Vzz_1e21_V_per_m2": 3.29, "asymmetry": 0.54}, "C3": {"Vzz_1e21_V_per_m2": -2.8, "asymmetry": 0.16}, "C4": {"Vzz_1e21_V_per_m2": 2.68, "asymmetry": 0.22}, "C5": {"Vzz_1e21_V_per_m2": 3.07, "asymmetry": 0.15}, "C6": {"Vzz_1e21_V_per_m2": 2.47, "asymmetry": 0.32}, "C7": {"Vzz_1e21_V_per_m2": 2.35, "asymmetry": 0.29}, "C8": {"Vzz_1e21_V_per_m2": 2.75, "asymmetry": 0.32}, "C9": {"Vzz_1e21_V_per_m2": 0.71, "asymmetry": 0.43}, "C10": {"Vzz_1e21_V_per_m2": 0.68, "asymmetry": 0.13}, "C11": {"Vzz_1e21_V_per_m2": 0.84, "asymmetry": 0.36}, "C12": {"Vzz_1e21_V_per_m2": 2.57, "asymmetry": 0.26}, "C13": {"Vzz_1e21_V_per_m2": 3.15, "asymmetry": 0.19}, "C14": {"Vzz_1e21_V_per_m2": 3.21, "asymmetry": 0.11}, "C15": {"Vzz_1e21_V_per_m2": 2.55, "asymmetry": 0.24}, "C16": {"Vzz_1e21_V_per_m2": 1.94, "asymmetry": 0.63}, "H1": {"Vzz_1e21_V_per_m2": 3.11, "asymmetry": 0.2, "isotope": "2H", "quadrupole_coupling_size_MHz": 0.215, "highest_NQR_line_MHz": 0.172}, "H2": {"Vzz_1e21_V_per_m2": 2.88, "asymmetry": 0.07, "isotope": "2H", "quadrupole_coupling_size_MHz": 0.199, "highest_NQR_line_MHz": 0.153}, "H3": {"Vzz_1e21_V_per_m2": 2.94, "asymmetry": 0.07, "isotope": "2H", "quadrupole_coupling_size_MHz": 0.203, "highest_NQR_line_MHz": 0.156}, "H4": {"Vzz_1e21_V_per_m2": 2.89, "asymmetry": 0.07, "isotope": "2H", "quadrupole_coupling_size_MHz": 0.2, "highest_NQR_line_MHz": 0.153}, "H5": {"Vzz_1e21_V_per_m2": 2.73, "asymmetry": 0.02, "isotope": "2H", "quadrupole_coupling_size_MHz": 0.189, "highest_NQR_line_MHz": 0.143}, "H6": {"Vzz_1e21_V_per_m2": 2.85, "asymmetry": 0.03, "isotope": "2H", "quadrupole_coupling_size_MHz": 0.197, "highest_NQR_line_MHz": 0.149}, "H7": {"Vzz_1e21_V_per_m2": 2.73, "asymmetry": 0.03, "isotope": "2H", "quadrupole_coupling_size_MHz": 0.189, "highest_NQR_line_MHz": 0.143}, "H8": {"Vzz_1e21_V_per_m2": 2.82, "asymmetry": 0.04, "isotope": "2H", "quadrupole_coupling_size_MHz": 0.195, "highest_NQR_line_MHz": 0.148}, "H9": {"Vzz_1e21_V_per_m2": 2.84, "asymmetry": 0.05, "isotope": "2H", "quadrupole_coupling_size_MHz": 0.196, "highest_NQR_line_MHz": 0.149}, "H10": {"Vzz_1e21_V_per_m2": 2.79, "asymmetry": 0.04, "isotope": "2H", "quadrupole_coupling_size_MHz": 0.193, "highest_NQR_line_MHz": 0.147}, "H11": {"Vzz_1e21_V_per_m2": 2.82, "asymmetry": 0.02, "isotope": "2H", "quadrupole_coupling_size_MHz": 0.195, "highest_NQR_line_MHz": 0.147}, "H12": {"Vzz_1e21_V_per_m2": 2.75, "asymmetry": 0.03, "isotope": "2H", "quadrupole_coupling_size_MHz": 0.19, "highest_NQR_line_MHz": 0.144}, "H13": {"Vzz_1e21_V_per_m2": 2.87, "asymmetry": 0.08, "isotope": "2H", "quadrupole_coupling_size_MHz": 0.198, "highest_NQR_line_MHz": 0.152}, "H14": {"Vzz_1e21_V_per_m2": 2.77, "asymmetry": 0.04, "isotope": "2H", "quadrupole_coupling_size_MHz": 0.192, "highest_NQR_line_MHz": 0.146}, "H15": {"Vzz_1e21_V_per_m2": 2.93, "asymmetry": 0.07, "isotope": "2H", "quadrupole_coupling_size_MHz": 0.202, "highest_NQR_line_MHz": 0.155}, "H16": {"Vzz_1e21_V_per_m2": 2.95, "asymmetry": 0.06, "isotope": "2H", "quadrupole_coupling_size_MHz": 0.204, "highest_NQR_line_MHz": 0.156}, "H17": {"Vzz_1e21_V_per_m2": 2.85, "asymmetry": 0.06, "isotope": "2H", "quadrupole_coupling_size_MHz": 0.197, "highest_NQR_line_MHz": 0.151}, "O": {"Vzz_1e21_V_per_m2": -15.2, "asymmetry": 0.3, "isotope": "17O", "quadrupole_coupling_size_MHz": 9.42, "highest_NQR_line_MHz": 2.78}, "N": {"Vzz_1e21_V_per_m2": -7.09, "asymmetry": 0.37, "Vzz_axis": "at 89° to the line to its nearest atom, an H", "isotope": "14N", "quadrupole_coupling_size_MHz": 3.5, "highest_NQR_line_MHz": 2.95}}}, "ground_state": {"method": "r²SCAN+rVV10", "program": "dft", "energy_above_hull_meV_per_atom": 124, "magnetic_order": "none"}, "notes_on_the_results": {"notes": ["By Löwdin's projections, N's p orbital along the axis of Vzz holds 1.59 electrons, and the two across it 1.24 each on average. These counts move charge from anions to cations, so they compare only between sites with like neighbours, and to about 0.03 electron. In our tests such counts followed large changes of a gradient, but not always those of about 10%.", "The remaining notes are on the crystal's structure and ground state.", "Its volume ends 8% smaller than in the measured structure from which it began. The calculation leaves out thermal and zero-point expansion."]}, "run_times": {"this_property": ["r²SCAN+rVV10 single point with electric field gradients (70 atoms, 72 k-points): 15 s on 16 vCPUs (AMD EPYC).", "r²SCAN+rVV10 single point (70 atoms, 72 k-points): 70 s on 16 vCPUs (Intel Xeon).", "Together these used 23 vCPU-minutes."]}}